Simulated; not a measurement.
{"formula": "Sr3CaCu4O8", "space_group": "Pmmm", "property": "surface energy and band edges", "of": {"face": "(1 1 1)", "termination": "half a plane of SrO, with CuO at 0.31 Å, SrO at 0.64 Å, CuO at 0.95 Å and CaO at 1.26 Å beneath it as cut"}, "method": {"name": "r²SCAN on a slab", "program": "dft", "known_error": "Magnets with a gap are untested, and on ten faces of other crystals ionisation energies were on average 0.8 eV too low in r²SCAN and 0.4 eV off in HSE06, and up to 1.7 and 1.1 too low."}, "notes": ["The slab was started in the crystal's magnetic order, and no other was tried at the face.", "The band edges are the crystal's own, and leave out the face's states in the gap.", "The moments are sizes, for each element's outermost atoms, however deep those lie. Each is within a sphere whose radius is about 0.4 of its atom's shortest bond, so a change in that bond at the face changes the value by that alone.", "The cut leaves half of one plane on each side, and a face that ends in a whole plane can have very different values.", "The slab's atoms weren't shaken in DFT, so any distortion that orders the orbitals at the face may have been missed. In our tests with a U on six faces whose ions have a choice of orbitals, shaking lowered two surface energies, by 12 and 23%.", "The slab is bare and stoichiometric. A learned potential (PET-OMat) chose its cut and starting positions, from which r²SCAN relaxed it, with its middle held. A reconstruction may have been missed.", "The remaining notes are on the crystal's structure and ground state.", "r²SCAN can choose the wrong magnetic order, or give one to a crystal that really has none."], "caution": "The crystal's structure or ground state is in some doubt; see the notes after the results.", "values": {"surface_energy_J_per_m2": 1.14, "ionisation_energy_eV": 4.39, "electron_affinity_eV": 4.27, "filled_surface_states_above_valence_top_eV": 0.12, "tensile_surface_stress_averaged_over_directions_N_per_m": 0.4, "outer_atoms_move_out_from_slab_middle_A": {"O": 0.05, "Sr": 0.01}, "moment_within_spheres_of_topmost_atoms_μB": {"Cu": 0.09}, "their_moment_within_spheres_in_the_crystal_μB": {"Cu": 0.46}}, "structure": {"cell": {"a": 3.372, "b": 3.901, "c": 15.558}, "sites": [["Sr", "1a", 0, 0, 0], ["Sr", "2q", 0, 0, 0.2527], ["Ca", "1c", 0, 0, 0.5], ["Cu", "2t", 0.5, 0.5, 0.1262], ["Cu", "2t", 0.5, 0.5, 0.3777], ["O", "1f", 0.5, 0.5, 0], ["O", "1h", 0.5, 0.5, 0.5], ["O", "2s", 0.5, 0, 0.1266], ["O", "2s", 0.5, 0, 0.3818], ["O", "2t", 0.5, 0.5, 0.2524]], "relaxed_in": "r²SCAN", "starting_structure": "a calculated one from the Materials Project", "slab": {"atoms": 224, "thickness_A": 17.6, "surface_cell": {"a": 5.16, "b": 31.54, "gamma": 88.6}}}, "ground_state": {"method": "r²SCAN", "program": "dft", "energy_above_hull_meV_per_atom": 17, "magnetic_order": "antiferromagnetic"}, "notes_on_the_results": {"notes": ["HSE06 wasn't run on this slab, and so gives no band edges, but it gives the crystal a gap of 2.18 eV.", "The cut breaks 14.8 Sr–O (2.58 to 2.62 Å), 6.2 Cu–O (1.95 to 1.96 Å) and 4.9 Ca–O (2.50 to 2.58 Å) bonds per nm², for the two new faces together.", "Another cut of this face gives 1.14 J/m², as the mean of its two sides.", "The remaining notes are on the crystal's structure and ground state.", "Without a U, the gap in r²SCAN of a compound with moments on an open d shell can be several times too narrow."]}, "run_times": {"this_property": ["The learned potential PET-OMat, first guess at the structure, which DFT may not use (32 atoms): 11 s on 4 vCPUs (AMD EPYC).", "The learned potential PET-OMat, screening and relaxations of candidate slabs, 6 runs: from 14 s (at most 96 atoms) to 7.2 min (at most 195 atoms, 8 faces) on 16 vCPUs (AMD EPYC), summing to 18 min.", "r²SCAN single point, 29 runs (spin-polarised): from 16 s (32 atoms, 16 k-points, cell with vacuum) to 19 min (224 atoms, 6 k-points, cell with vacuum) on 16 vCPUs (AMD EPYC), summing to 2.2 h.", "r²SCAN single point (224 atoms, 22 k-points, spin-polarised, cell with vacuum): 17 min on 32 vCPUs (Intel Xeon).", "r²SCAN relaxation in a fixed cell, 16 runs (spin-polarised, cell with vacuum): from 32 s (32 atoms, 25 k-points, 5 steps) to 26 min (160 atoms, 5 k-points, 7 steps) on 16 vCPUs, summing to 88 min.", "r²SCAN relaxation in a fixed cell (224 atoms, 5 k-points, spin-polarised, cell with vacuum, 6 steps): 13 min on 32 vCPUs (AMD EPYC).", "r²SCAN single point with band energies, 6 runs (spin-polarised): from 16 s (32 atoms, 50 k-points, bands at 1 k-point) to 46 min (224 atoms, 6 k-points, bands at 14 k-points, cell with vacuum) on 16 vCPUs (AMD EPYC), summing to 97 min.", "r²SCAN single point with band energies (32 atoms, 16 k-points, bands at 1 k-point, spin-polarised): 26 s on 4 vCPUs (AMD EPYC).", "HSE06 single point with band energies (32 atoms, 16 k-points, bands at 6 k-points, spin-polarised): 64 s on 16 vCPUs (AMD EPYC).", "HSE06 single point, 4 runs (spin-polarised, cell with vacuum): from 2.8 min (32 atoms, 16 k-points) to 24 min (96 atoms, 6 k-points) on 16 vCPUs (AMD EPYC), summing to 53 min.", "Together these used 119 vCPU-hours.", "These runs were for 6 cuts of its faces together."]}}